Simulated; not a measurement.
{"formula": "CaNpCl6", "space_group": "C2/m", "property": "relaxed structure and formation energy", "method": {"name": "r²SCAN+rVV10", "program": "dft", "known_error": "On compounds of Pa to Cm in our tests, with or without rVV10, it missed over 50 measured formation enthalpies by 0.07 to 0.08 eV per atom and 147 volumes by 2.2% on average."}, "notes": ["A learned potential took the relaxation's first steps, and DFT finished it. No distortion of lower symmetry was looked for, except any that an order of spins or orbitals brings, so the crystal may be unstable against one.", "The values with spin–orbit coupling rest on a further run, with no atom moved and the spins started along c. All the others leave it out. With Pa to Cm we haven't tested the coupling's effect on the formation energy against measurement, and it can differ much between functionals and between programs.", "The hull is built from a list of measured and predicted phases of these elements, in the same method. Most of those were relaxed by a learned potential and then loosely by DFT, which in a few left the potential's cell as it was.", "In our tests the cohesive energies of Th to Cm missed by up to 1 eV per atom.", "A label such as Cl1 counts that element's sites, in the structure's order.", "The formation energy is relative to fcc Ca, α-Np and Cl₂ molecules.", "A partly filled 5f shell has several states in r²SCAN, and a calculation can end in one that is up to 0.1 eV per atom above the lowest, with another gap and another ranking of the magnetic orders.", "The moments on neptunium are the spins alone, without the orbital moment, which opposes the spin and is usually as large or larger. The real moments on neptunium, and their order, may be quite different, or they may vanish.", "Neptunium has no stable isotope, so this crystal is radioactive.", "Its gap is called direct or indirect in the zone of the magnetic cell, which is twice as large as the crystal's primitive cell and folds its bands. r²SCAN puts the filled 5f levels of neptunium too high and the empty ones too low, so the real gap may be much wider than r²SCAN's, as it was by 1.5 to 2 eV in our tests of three dioxides.", "With spin–orbit coupling a gap in r²SCAN+rVV10 is usually too narrow, so it needn't be nearer the real one than the gap without.", "r²SCAN+rVV10 can choose the wrong magnetic order, or give one to a crystal that really has none."], "values": {"formation_energy_eV_per_atom": -2.404, "energy_above_hull_meV_per_atom": 15, "cohesive_energy_eV_per_atom": 4.28, "band_gap_eV": 1.75, "gap_is_direct": true, "least_direct_gap_eV": 1.75, "density_g_per_cm3": 3.5, "volume_Å3_per_atom": 29.04, "magnetic_order": "antiferromagnetic", "kind_of_order_is_decided_in_this_method": true, "net_moment_μB_per_formula_unit": 0.0, "formation_energy_with_spin_orbit_eV_per_atom": -2.401, "band_gap_with_spin_orbit_eV": 1.63, "dimensions_of_bonding": 2, "is_polar": false, "nearest_neighbours_Å": {"Np–Cl": 2.6, "Ca–Cl": 2.72}, "neighbours": {"Ca": "6 Cl (2 at 2.72 and 4 at 2.74 Å) [CaCl₆ octahedron, angles 81 to 99°]", "Np": "6 Cl (2 at 2.60 and 4 at 2.62 Å) [NpCl₆ octahedron, angles 85 to 95°]", "Cl1": "1 Np at 2.60 Å and 1 Ca at 2.72 Å", "Cl2": "1 Np at 2.62 Å and 1 Ca at 2.74 Å"}, "lowest_mixture_of_other_formulas": [{"formula": "NpCl4", "space_group": "I4_1/a", "share_of_atoms": 0.625, "formation_energy_eV_per_atom": -2.186, "structure_is_by_analogy": true}, {"formula": "CaCl2", "space_group": "Pbca", "share_of_atoms": 0.375, "formation_energy_eV_per_atom": -2.808, "structure_is_by_analogy": true}], "energy_above_that_mixture_meV_per_atom": 15}, "structure": {"cell": {"a": 6.673, "b": 10.892, "c": 6.647, "beta": 105.91}, "sites": [["Ca", "2a", 0, 0, 0], ["Np", "2d", 0, 0.5, 0.5], ["Cl", "4i", 0.2471, 0, 0.7358], ["Cl", "8j", 0.2343, 0.3374, 0.7453]], "relaxed_in": "r²SCAN+rVV10", "before_relaxation": {"source": "a calculated one from the Alexandria database", "space_group": "C2/m", "cell": {"a": 6.751, "b": 12.334, "c": 6.74, "beta": 105.8}, "sites": [["Ca", "2a", 0, 0, 0], ["Np", "2d", 0, 0.5, 0.5], ["Cl", "4i", 0.2533, 0, 0.7383], ["Cl", "8j", 0.2357, 0.3565, 0.741]]}}, "notes_on_the_results": {"notes": ["Through its 6 Cl, Ca shares edges with 2 Np, and corners with 2 Np. Through its 6 Cl, Np shares edges with 2 Ca, and corners with 2 Ca.", "The strongest bonds, judged by their lengths, form layers, and the shortest contact between those is Cl–Cl at 3.68 Å.", "Another structure of this formula, one from Alexandria in space group R-3, lies 15 meV per atom below the crystal. That structure has a formation energy of −2.419 eV per atom and 28.1 Å³ per atom, and is listed with 8 atoms in its primitive cell. On its own mesh of k-points, that structure's gap is 1.8 eV in r²SCAN+rVV10 (a full calculation may find another magnetic order, and a gap that differs by about 1 eV).", "The NpCl₄ in the mixture lies 5 meV per atom below a measured form, which is in space group I4_1/amd (COD 4031207).", "The CaCl₂ in the mixture lies 10 meV per atom below a measured form, which is in space group Pnnm (COD 1011280)."]}, "run_times": {"relaxation_and_ground_state": ["The learned potential PET-OMat, first guess at the structure, which DFT may not use (8 atoms): 12 s on 4 vCPUs (AMD EPYC).", "r²SCAN+rVV10 single point, 12 runs: from 26 s (8 atoms, 3×3×3 k-mesh, light settings) to 3.3 min (8 atoms, 80 k-points, spin-polarised, light settings) on 4 vCPUs (Intel Xeon), summing to 25 min.", "r²SCAN+rVV10 single point, 6 runs (spin-polarised, light settings): from 28 s (16 atoms, 40 k-points) to 2.9 min (16 atoms, 48 k-points) on 16 vCPUs (Intel Xeon), summing to 9.3 min.", "r²SCAN+rVV10 relaxation, 5 runs (spin-polarised): from 59 s (8 atoms, 45 k-points, 2 steps) to 5.1 min (16 atoms, 24 k-points, 8 steps) on 16 vCPUs (Intel Xeon), summing to 19 min.", "r²SCAN+rVV10 single point with band energies, 4 runs (16 atoms, spin-polarised): from 2.2 min (12 k-points, bands at 11 k-points) to 4.9 min (90 k-points, bands at 90 k-points) on 16 vCPUs (Intel Xeon), summing to 14 min.", "r²SCAN+rVV10+SOC single point with band energies, 2 runs (16 atoms, 12 k-points): 93 s (bands at 11 k-points) and 25 min (with a search for the band edges over many further k-points) on 16 vCPUs (Intel Xeon).", "Together these used 20 vCPU-hours."]}}